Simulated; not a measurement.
{"material": "amorphous SiO₂/largely crystalline HfO₂ with an oxide layer of 75% Th and 25% B", "family": "dipole layers between amorphous silica and largely crystalline hafnia", "design": {"dopant": "B", "codopant": "Th", "share": 75}, "added_cations_1e14_per_cm2": {"B": 1.81, "Th": 5.44}, "method": "Learned potentials made this structure. NEP89 quenched the two films, and PET-MAD relaxed them, and then, with every mass set to 25 u, melted the middle of the stack at 5000 K, held it at 3200 K for 4.5 ps, cooled it to 1400 K in 9 ps and then to 100 K, and relaxed it. r²SCAN at 500 eV (PAW, Γ point, dipole correction) then relaxed it for up to 12 steps, towards 0.12 eV/Å. Atoms tagged 0 stayed where the potentials put them, and those tagged 2 moved as one body. The undoped stacks' and crystalline oxides' values were calculated beforehand in the DFT code, with the same PAW files. A threshold shift is the vacuum step of a blank, which is the same stack with a layer of HfO₂, less this stack's.", "check_against_measurements": "This method missed its check: for six elements, differences between mean shifts were 0.32 V off, where 0.25 was allowed and predicting no change gives 0.44. That supports a large change's direction, and not its size. The other quantities are unchecked. No measured shift was compared for B. No measured shift was compared for Th.", "limits": "There is no silicon channel, gate metal or fixed charge, and the layer was put at the interface by hand. The potentials have no explicit long-range electrostatics. PET-MAD's energies favour large dipoles more than r²SCAN's do, so it probably exaggerates differences between layers. The slab's free faces can set its gap. The melt's height is fixed by an assumed volume for each oxide, which the added thickness mostly repeats.", "note": "This is one small glass. Its step scatters from glass to glass by 0.6 to 1.2 V, depending on the layer, so only the mean of many is a prediction. A state's shares are as the DFT code divides it among the atoms, and another division would give other shares.", "zero_of_the_shifts": "The blank only adds HfO₂ to HfO₂, which should shift nothing, yet its vacuum step lies 0.26 ± 0.05 V from that of the stack with no layer, for an unknown cause. So the zero of these shifts is unsure by about that much, and those from the blank were mostly more negative than the measured ones.", "threshold_shift_of_all_cells_V": {"mean": -0.376, "standard_error": 0.064, "cells": 128, "mean_from_the_stack_with_no_layer": -0.111}, "r2SCAN": {"vacuum_step_hafnia_less_silica_eV": -1.556, "slab_gap_eV": 4.474, "highest_filled_state_shares": {"O": 0.96, "Si": 0.0, "Hf": 0.04, "B": 0.0, "Th": 0.0}, "lowest_empty_state_shares": {"O": 0.44, "Si": 0.0, "Hf": 0.51, "B": 0.0, "Th": 0.04}, "threshold_shift_V": -0.269, "largest_force_left_eV_per_angstrom": 0.081, "dopants": {"B": {"effective_coordination_number": 2.98, "oxygen_bond_angstrom": 1.368, "share_of_its_oxygens_on_Si": 0.5, "share_of_its_oxygens_on_Hf": 0.33}, "Th": {"effective_coordination_number": 5.48, "oxygen_bond_angstrom": 2.327, "share_of_its_oxygens_on_Si": 0.38, "share_of_its_oxygens_on_Hf": 0.5}}, "Si_O_Si_bridges": 41, "oxygens_on_one_Si": 14, "O_O_bonds": 0}, "structure_from_the_learned_potentials": {"cell_angstrom": [10.5, 10.5, 29.0], "elements": "O Si O O O O O O Si Si O O O Si O O O Si O O Si O O O Si Si O Si Si Si Si O O O O O O Si Si O Si O Si O O O O O Si Si O O O Si O O O Si O O Si O Si O O Si Si O O O O O Hf O O O Hf O O O O O O O O O Hf O Hf O O O O O O O Hf O O O O O Hf O Hf O O O Hf O Hf Hf Hf O O O Hf O Hf Hf O O O Hf Hf O Hf O Hf O O Hf O O O Hf O Hf Hf Hf O Hf O O B O O O Th O Th O O O O O Th O Th O Th B O O Th O O", "tags": "11000011000111110101000110110001100010001001010111000100100101010110100021211122221122221212212211122111121222221212111121122122212211111212211111111111111111111111111", "positions_angstrom": [[1.184, 4.65, 11.546], [0.711, 1.268, 9.248], [7.84, 9.416, 5.603], [8.157, 5.403, 7.392], [1.144, 0.239, 5.849], [3.814, 4.537, 5.59], [7.357, 8.821, 9.95], [6.914, 0.913, 9.554], [5.002, 1.686, 6.125], [2.759, 5.348, 6.553], [5.724, 2.92, 5.379], [5.101, 4.019, 15.209], [8.332, 6.913, 11.399], [8.282, 5.817, 15.396], [8.192, 1.528, 12.703], [5.207, 5.548, 9.958], [7.448, 3.324, 8.9], [10.333, 4.022, 10.829], [1.737, 1.59, 7.972], [2.807, 1.44, 12.474], [8.158, 5.497, 5.764], [0.932, 2.723, 5.651], [3.029, 6.828, 5.971], [9.55, 4.883, 9.68], [8.557, 8.438, 10.935], [9.995, 9.21, 8.655], [9.939, 8.522, 10.097], [9.228, 0.319, 12.911], [6.322, 9.556, 6.169], [4.019, 7.942, 6.587], [8.679, 4.283, 8.442], [5.092, 9.892, 10.518], [9.251, 4.336, 12.084], [1.177, 5.092, 6.451], [6.14, 9.698, 7.787], [0.122, 8.522, 5.606], [8.73, 9.477, 12.148], [4.744, 5.787, 8.449], [5.435, 4.437, 5.834], [9.903, 0.354, 8.704], [9.094, 5.956, 12.439], [5.652, 0.36, 5.508], [0.051, 3.935, 6.229], [0.122, 6.508, 12.632], [9.838, 3.474, 7.624], [5.203, 2.891, 10.098], [8.956, 8.503, 7.642], [8.168, 4.225, 15.48], [1.706, 0.348, 11.983], [6.231, 2.272, 9.018], [4.578, 7.365, 8.023], [5.369, 8.294, 5.755], [9.338, 4.465, 5.275], [7.731, 10.488, 15.108], [8.583, 6.984, 5.364], [2.973, 9.179, 6.496], [0.189, 2.579, 10.159], [1.333, 9.26, 6.453], [5.412, 1.902, 7.67], [1.544, 0.385, 10.35], [9.041, 8.372, 6.021], [4.569, 8.276, 13.758], [1.845, 1.586, 6.352], [3.85, 4.595, 17.935], [5.596, 4.886, 7.396], [5.203, 4.263, 10.998], [6.289, 9.915, 9.413], [3.397, 1.702, 5.942], [6.683, 9.749, 14.079], [3.217, 5.222, 8.135], [0.969, 8.95, 8.01], [6.674, 5.241, 5.135], [6.31, 7.678, 23.439], [2.25, 5.871, 13.369], [10.266, 5.94, 23.812], [1.278, 4.093, 18.374], [2.485, 9.662, 18.18], [9.058, 5.923, 20.156], [2.208, 9.436, 23.859], [5.013, 9.427, 23.808], [2.527, 4.18, 22.035], [10.307, 4.191, 21.849], [6.433, 0.763, 18.178], [8.911, 0.642, 18.26], [2.209, 5.93, 23.853], [7.783, 0.681, 22.048], [6.309, 0.679, 23.435], [7.455, 9.432, 23.865], [5.152, 4.102, 19.661], [10.314, 0.683, 21.852], [9.606, 6.503, 16.059], [10.259, 2.443, 23.803], [2.533, 0.681, 22.044], [1.098, 5.972, 20.171], [5.064, 7.673, 21.85], [7.785, 7.686, 22.054], [5.041, 7.72, 19.555], [3.942, 4.213, 11.969], [7.592, 9.418, 16.313], [5.056, 4.177, 21.842], [2.203, 2.435, 23.854], [6.348, 9.353, 19.984], [10.327, 0.481, 19.688], [1.147, 0.947, 18.247], [7.592, 9.453, 18.411], [10.315, 7.697, 21.859], [5.121, 1.81, 13.785], [7.779, 4.187, 22.042], [3.647, 5.93, 22.326], [7.45, 2.432, 23.854], [8.897, 5.936, 22.338], [1.059, 4.184, 23.432], [5.751, 8.43, 15.651], [5.062, 0.674, 21.847], [3.272, 7.697, 18.448], [5.012, 5.923, 23.804], [10.305, 7.588, 19.774], [5.935, 5.938, 18.844], [2.43, 5.856, 18.693], [10.227, 4.336, 19.712], [5.008, 2.431, 23.801], [3.853, 0.618, 18.134], [3.996, 2.449, 20.17], [1.065, 7.686, 23.442], [1.06, 0.684, 23.437], [7.279, 1.485, 15.551], [3.648, 9.431, 22.331], [7.455, 5.928, 23.863], [8.893, 2.436, 22.329], [9.243, 3.696, 18.008], [10.265, 9.444, 23.823], [3.643, 2.431, 22.324], [3.84, 5.843, 20.226], [9.054, 9.354, 20.158], [5.854, 8.4, 17.753], [5.395, 5.296, 16.761], [4.556, 10.017, 15.681], [6.305, 4.18, 23.43], [5.08, 0.665, 19.774], [8.901, 9.436, 22.343], [2.534, 7.683, 22.047], [7.764, 2.403, 18.534], [6.604, 2.626, 20.099], [9.418, 2.404, 20.177], [1.225, 5.677, 12.511], [3.811, 9.528, 20.147], [2.823, 2.205, 15.872], [9.247, 0.003, 14.525], [2.585, 7.931, 14.589], [2.378, 9.5, 12.667], [3.058, 3.406, 13.778], [8.273, 6.11, 13.799], [0.248, 0.695, 12.571], [6.919, 6.52, 15.944], [0.623, 6.874, 17.85], [6.505, 4.31, 11.943], [4.937, 1.635, 16.332], [9.064, 7.868, 18.029], [4.751, 10.315, 12.698], [1.028, 9.242, 19.559], [0.728, 2.711, 16.653], [9.907, 7.092, 17.246], [1.966, 9.06, 16.332], [6.149, 3.473, 17.729], [7.09, 3.19, 13.725], [4.278, 6.863, 15.942], [1.012, 3.687, 14.832]]}, "structure_after_r2SCAN": {"cell_angstrom": [10.5, 10.5, 29.0], "elements": "O Si O O O O O O Si Si O O O Si O O O Si O O Si O O O Si Si O Si Si Si Si O O O O O O Si Si O Si O Si O O O O O Si Si O O O Si O O O Si O O Si O Si O O Si Si O O O O O Hf O O O Hf O O O O O O O O O Hf O Hf O O O O O O O Hf O O O O O Hf O Hf O O O Hf O Hf Hf Hf O O O Hf O Hf Hf O O O Hf Hf O Hf O Hf O O Hf O O O Hf O Hf Hf Hf O Hf O O B O O O Th O Th O O O O O Th O Th O Th B O O Th O O", "tags": "11000011000111110101000110110001100010001001010111000100100101010110100021211122221122221212212211122111121222221212111121122122212211111212211111111111111111111111111", "positions_angstrom": [[1.013, 4.456, 11.638], [0.703, 1.233, 9.22], [7.84, 9.416, 5.603], [8.157, 5.403, 7.392], [1.144, 0.239, 5.849], [3.814, 4.537, 5.59], [7.343, 8.874, 9.956], [6.833, 0.927, 9.606], [5.002, 1.686, 6.125], [2.759, 5.348, 6.553], [5.724, 2.92, 5.379], [4.706, 3.691, 14.988], [8.192, 6.742, 11.144], [7.915, 5.545, 15.11], [7.981, 1.221, 12.577], [5.147, 5.575, 9.975], [7.448, 3.324, 8.9], [10.208, 3.889, 10.812], [1.737, 1.59, 7.972], [2.578, 1.315, 12.414], [8.158, 5.497, 5.764], [0.932, 2.723, 5.651], [3.029, 6.828, 5.971], [9.577, 4.86, 9.665], [8.51, 8.299, 10.873], [9.995, 9.21, 8.655], [9.912, 8.489, 10.082], [9.051, 0.071, 12.885], [6.322, 9.556, 6.169], [4.019, 7.942, 6.587], [8.679, 4.283, 8.442], [4.965, 9.79, 10.356], [9.026, 4.137, 11.96], [1.177, 5.092, 6.451], [6.14, 9.698, 7.787], [0.122, 8.522, 5.606], [8.693, 9.128, 12.243], [4.744, 5.787, 8.449], [5.435, 4.437, 5.834], [9.903, 0.354, 8.704], [8.789, 5.756, 12.265], [5.652, 0.36, 5.508], [0.051, 3.935, 6.229], [-0.189, 6.304, 12.588], [9.838, 3.474, 7.624], [5.119, 2.933, 10.016], [8.956, 8.503, 7.642], [7.881, 3.952, 15.161], [1.527, 0.2, 11.924], [6.205, 2.29, 9.018], [4.578, 7.365, 8.023], [5.369, 8.294, 5.755], [9.338, 4.465, 5.275], [7.45, 10.218, 15.021], [8.583, 6.984, 5.364], [2.973, 9.179, 6.496], [0.129, 2.487, 10.14], [1.333, 9.26, 6.453], [5.412, 1.902, 7.67], [1.47, 0.276, 10.297], [9.041, 8.372, 6.021], [4.421, 7.909, 13.474], [1.845, 1.586, 6.352], [3.339, 4.238, 17.601], [5.596, 4.886, 7.396], [5.083, 4.264, 10.971], [6.25, 9.919, 9.392], [3.397, 1.702, 5.942], [6.462, 9.531, 13.904], [3.217, 5.222, 8.135], [0.969, 8.95, 8.01], [6.674, 5.241, 5.135], [5.73, 7.235, 23.15], [1.926, 5.698, 13.438], [9.686, 5.497, 23.523], [0.766, 3.688, 18.109], [1.966, 9.284, 18.005], [8.511, 5.486, 19.86], [1.628, 8.993, 23.571], [4.433, 8.984, 23.52], [1.946, 3.737, 21.747], [9.727, 3.748, 21.56], [5.94, 0.31, 17.918], [8.421, 0.197, 17.992], [1.629, 5.487, 23.564], [7.202, 0.238, 21.759], [5.728, 0.236, 23.147], [6.874, 8.989, 23.576], [4.605, 3.64, 19.376], [9.733, 0.24, 21.563], [9.222, 6.245, 15.758], [9.678, 2.0, 23.514], [1.952, 0.238, 21.755], [0.556, 5.542, 19.905], [4.483, 7.23, 21.562], [7.205, 7.242, 21.766], [4.524, 7.297, 19.264], [3.803, 4.143, 11.912], [7.237, 9.041, 16.11], [4.476, 3.734, 21.554], [1.622, 1.992, 23.565], [5.793, 8.929, 19.742], [9.797, 0.062, 19.426], [0.673, 0.573, 18.072], [7.103, 9.022, 18.2], [9.735, 7.254, 21.571], [4.915, 1.455, 13.652], [7.199, 3.744, 21.754], [3.067, 5.487, 22.037], [6.87, 1.989, 23.565], [8.317, 5.492, 22.05], [0.479, 3.741, 23.143], [5.473, 8.036, 15.353], [4.482, 0.231, 21.559], [2.775, 7.285, 18.178], [4.432, 5.48, 23.515], [9.783, 7.149, 19.512], [5.429, 5.517, 18.597], [1.905, 5.441, 18.424], [9.688, 3.904, 19.418], [4.427, 1.988, 23.512], [3.389, 0.189, 17.833], [3.425, 2.026, 19.864], [0.484, 7.242, 23.153], [0.479, 0.241, 23.148], [6.962, 1.184, 15.529], [3.068, 8.988, 22.042], [6.874, 5.486, 23.574], [8.312, 1.993, 22.04], [8.746, 3.242, 17.717], [9.684, 9.0, 23.534], [3.063, 1.988, 22.036], [3.3, 5.39, 19.941], [8.498, 8.921, 19.899], [5.42, 7.974, 17.477], [4.949, 4.968, 16.546], [4.114, 9.572, 15.317], [5.724, 3.737, 23.142], [4.576, 0.246, 19.494], [8.321, 8.993, 22.054], [1.953, 7.24, 21.758], [7.263, 1.955, 18.228], [6.043, 2.145, 19.798], [8.838, 1.976, 19.896], [0.925, 5.507, 12.561], [3.256, 9.12, 19.869], [2.415, 1.852, 15.59], [9.006, -0.157, 14.525], [2.373, 7.798, 14.442], [2.185, 9.325, 12.542], [2.703, 3.284, 13.613], [7.886, 5.995, 13.558], [0.06, 0.494, 12.534], [6.535, 6.151, 15.719], [0.175, 6.509, 17.598], [6.381, 4.249, 11.912], [4.477, 1.223, 16.076], [8.589, 7.46, 17.771], [4.574, 9.988, 12.542], [0.473, 8.823, 19.33], [0.322, 2.292, 16.372], [9.48, 6.76, 16.977], [1.476, 8.785, 16.159], [5.637, 3.063, 17.475], [6.756, 2.844, 13.554], [3.925, 6.553, 15.688], [0.629, 3.422, 14.632]]}, "run_times": ["melt and quench of 2 cells with the learned potential PET-MAD, 64 runs (167 atoms): 2,367 to 5,486 s each on 4 vCPUs (AMD EPYC, Intel Xeon).", "r²SCAN relaxation, 128 runs (167 atoms): 151 to 1,305 s each on 16 vCPUs (AMD EPYC, Intel Xeon).", "HSE06 single point, 4 runs (167 atoms): 779 to 1,494 s each on 16 vCPUs (AMD EPYC, Intel Xeon)."]}